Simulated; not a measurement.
{"formula": "Sc4HfAl5", "space_group": "P4/mmm", "property": "plasma frequency and Fermi velocity", "method": {"name": "r²SCAN", "program": "The DFT code and BoltzTraP2 26.3.1", "known_error": "In our tests on 28 metals, its plasma frequencies missed the measured ones by 13% in the median and were mostly too high, most of all in the magnets Fe and FeSn, at 1.7 and 2.6 times the measured."}, "notes": ["BoltzTraP2 interpolated the bands from 288 irreducible k-points. The sums over the Fermi surface are at 300 K, without spin–orbit coupling. The plasma frequency is Drude's, unscreened. All electrons are taken to have one mean free path λ, which isn't calculated. Correlations that make electrons heavier are left out.", "These are the figures of the magnetic order that is given, and can change much with that order."], "caution": "The crystal's structure or ground state is in some doubt; see the notes after the results.", "structure": {"cell": {"a": 3.037, "c": 20.793}, "sites": [["Sc", "2g", 0, 0, 0.1991], ["Sc", "2g", 0, 0, 0.3996], ["Hf", "1a", 0, 0, 0], ["Al", "1d", 0.5, 0.5, 0.5], ["Al", "2h", 0.5, 0.5, 0.0979], ["Al", "2h", 0.5, 0.5, 0.2994]], "relaxed_in": "r²SCAN", "starting_structure": "a calculated one from the Alexandria database"}, "values": {"plasma_frequency_eV": 3.86, "rms_fermi_velocity_1e5_m_per_s": 4.28, "resistivity_times_mean_free_path_1e-16_ohm_m2": 16.0, "lowest_plasma_frequency_eV": 3.04, "highest_plasma_frequency_eV": 4.22, "resistivity_times_mean_free_path_along_best_axis_1e-16_ohm_m2": 13.4, "resistivity_times_mean_free_path_along_worst_axis_1e-16_ohm_m2": 26.0}, "ground_state": {"method": "r²SCAN", "program": "dft", "energy_above_hull_meV_per_atom": 22, "magnetic_order": "antiferromagnetic", "kind_of_order_is_decided_in_this_method": false}, "notes_on_the_results": {"notes": ["The plasma frequency is 4.22 eV in the ab plane and 3.04 along c, with a root mean square of 3.86. On their own k-mesh, these sums have 0.60 states per eV and atom at the Fermi level.", "The resistivity times λ is 13.4 × 10⁻¹⁶ Ω m² in the ab plane and 26.0 along c, with a harmonic mean of 16.0.", "The remaining notes are on the crystal's structure and ground state.", "The magnetic order is undecided, since the lowest states are too close to rank with confidence. DFT often gives a metal weak moments that the real one lacks, so this one's may not be real."]}, "run_times": {"this_property": ["r²SCAN single point with band energies, 5 runs (10 atoms, 512 k-points, spin-polarised): from 17 s (bands at 63 k-points) to 39 s (bands at 320 k-points) on 16 vCPUs (AMD EPYC), summing to 2.2 min.", "BoltzTraP2, band interpolation and Boltzmann transport, 3 runs (10 atoms): from 7 s (14 bands, 63 irreducible k-points) to 12 s (16 bands, 288 irreducible k-points) on 4 vCPUs (AMD EPYC), summing to 30 s.", "Together these used 38 vCPU-minutes."]}}